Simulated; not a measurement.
{"formula": "C12H12ClNO5", "space_group": "P2_1", "property": "effective masses", "method": {"name": "r²SCAN+rVV10 without spin–orbit coupling or phonons, as the bare bands' conductivity masses, averaged over each edge's carriers at 300 K", "program": "The DFT code and BoltzTraP2 26.3.1"}, "notes": ["A carrier's mass is the harmonic mean over directions.", "The distance to the next band is the least at one k-point, among the states within 0.1 eV of the edge.", "A density-of-states mass gives the effective density of states at 300 K, and can lie under the conductivity mass where a band isn't parabolic.", "Values are capped at 50 mₑ. A heavier mass is only rough, and the interpolation's noise can make it far too light.", "Coordinates of k are in the reciprocal axes of the conventional cell.", "The remaining notes are on the crystal's structure and ground state.", "In a crystal of molecules, the gap in r²SCAN+rVV10 was typically 35 to 45% narrower than by G₀W₀ in our tests."], "structure": {"cell": {"a": 8.525, "b": 5.688, "c": 12.7, "beta": 104.7}, "sites": [["C", "2a", 0.0499, 0, 0.3222], ["C", "2a", 0.074, 0.2627, 0.1641], ["C", "2a", 0.1084, 0.0504, 0.2205], ["C", "2a", 0.1089, 0.2022, 0.4053], ["C", "2a", 0.1356, 0.4818, 0.7016], ["C", "2a", 0.1317, 0.3051, 0.0729], ["C", "2a", 0.2032, 0.8826, 0.1856], ["C", "2a", 0.2247, 0.1342, 0.0391], ["C", "2a", 0.2609, 0.9229, 0.0943], ["C", "2a", 0.3606, 0.361, 0.5149], ["C", "2a", 0.3892, 0.662, 0.7814], ["C", "2a", 0.4462, 0.8466, 0.7144], ["H", "2a", 0.0017, 0.3958, 0.1909], ["H", "2a", 0.0343, 0.7028, 0.3932], ["H", "2a", 0.1045, 0.4686, 0.0283], ["H", "2a", 0.2331, 0.7209, 0.231], ["H", "2a", 0.2935, 0.5243, 0.5168], ["H", "2a", 0.3346, 0.7925, 0.0669], ["H", "2a", 0.3369, 0.0426, 0.4382], ["H", "2a", 0.4036, 0.8095, 0.6276], ["H", "2a", 0.4032, 1.021, 0.7289], ["H", "2a", 0.4293, 0.4868, 0.7658], ["H", "2a", 0.4277, 0.7002, 0.8683], ["H", "2a", 0.4213, 0.3466, 0.2642], ["O", "2a", 0.0213, 0.3542, 0.4259], ["O", "2a", 0.1177, 0.7888, 0.369], ["O", "2a", 0.197, 0.3124, 0.6702], ["O", "2a", 0.2122, 0.6616, 0.7566], ["O", "2a", 0.4967, 0.8327, 0.439], ["N", "2a", 0.2728, 0.188, 0.4515], ["Cl", "2a", 0.297, 0.1861, 0.925]], "relaxed_in": "r²SCAN+rVV10", "starting_structure": "a measured one from the Crystallography Open Database"}, "values": {"electron_mass_mₑ": 5.3, "electron_masses_by_direction_mₑ": {"along a": 4.2, "along b": 4.4, "normal to the ab plane": 9.7}, "electron_density_of_states_mass_mₑ": 3.9, "effective_density_of_conduction_states_at_300_K_per_cm3": 1.9e+20, "conduction_bottom_at": "zone-boundary point k = (0.5, 0, 0)", "distance_to_the_next_conduction_band_eV": 0.11, "hole_mass_mₑ": 44, "hole_masses_by_direction_mₑ": {"at 19° from a": 23, "at 19° from the normal to the ab plane": "over 50", "along b": "over 50"}, "hole_density_of_states_mass_mₑ": 19, "effective_density_of_valence_states_at_300_K_per_cm3": 2.1e+21, "valence_top_at": "zone-boundary point k = (0.5, 0, 0)", "distance_to_the_next_valence_band_eV": 0.0}, "ground_state": {"method": "r²SCAN+rVV10", "program": "dft", "energy_above_hull_meV_per_atom": 249, "magnetic_order": "none"}, "notes_on_the_results": {"notes": ["Holes, whose edge lies at the zone-boundary point k = (0.5, 0, 0): 22.7 mₑ at 19° from a, 78 at 19° from the normal to the ab plane and 88 along b, with a harmonic mean of 43.9. Their density-of-states mass, with all bands and valleys, is 19.3 mₑ. At the edge's own wavevector, the next band lies 0.03 eV lower. Among the states within 0.1 eV of the edge, that vertical distance falls to zero.", "The remaining notes are on the crystal's structure and ground state.", "Its volume ends 9% smaller than in the measured structure from which it began. The calculation leaves out thermal and zero-point expansion."], "on_the_method": {"known_error": "We have no test on crystals of molecules or on bands as narrow as its electrons' and holes', whose masses depend strongly on the functional, and whose real carriers often hop as small polarons."}}, "run_times": {"this_property": ["r²SCAN+rVV10 single point with band energies, 5 runs (62 atoms, 18 k-points): from 14 s (bands at 1 k-point) to 4.1 min (bands at 320 k-points) on 16 vCPUs (Intel Xeon), summing to 10 min.", "BoltzTraP2, band interpolation and Boltzmann transport (62 atoms, 7 bands, 151 irreducible k-points): 4 s on 4 vCPUs (AMD EPYC).", "Together these used 2.7 vCPU-hours."]}}